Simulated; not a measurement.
{"formula": "La2CuTiS5", "space_group": "Cmc2_1", "property": "altermagnetism and spin splitting", "method": {"name": "r²SCAN", "program": "dft", "known_error": "Its classing of a given order agreed with a second analysis for all 137 antiferromagnets in our tests, so it is as sure as the calculated order and structure."}, "notes": ["These values belong to the calculated collinear order, which may well not be the real one, and another order would have others.", "The remaining notes are on the crystal's structure and ground state.", "r²SCAN can choose the wrong magnetic order, or give one to a crystal that really has none."], "caution": "The crystal's structure or ground state is in some doubt; see the notes after the results.", "structure": {"cell": {"a": 3.908, "b": 16.566, "c": 11.48}, "sites": [["La", "4a", 0, 0.1168, 0], ["La", "4a", 0, 0.128, 0.3845], ["Cu", "4a", 0, 0.434, 0.2494], ["Ti", "4a", 0, 0.1914, 0.6823], ["S", "4a", 0, 0.0513, 0.6478], ["S", "4a", 0, 0.2922, 0.036], ["S", "4a", 0, 0.3055, 0.3294], ["S", "4a", 0, 0.3474, 0.6887], ["S", "4a", 0, 0.4983, 0.9208]], "relaxed_in": "r²SCAN", "starting_structure": "a calculated one from the Alexandria database"}, "values": {"is_altermagnet": false, "largest_spin_moment_within_a_sphere_μB": 0.67, "best_other_order_less_best_altermagnet_meV_per_magnetic_atom": -31}, "ground_state": {"method": "r²SCAN", "program": "dft", "energy_above_hull_meV_per_atom": 14, "magnetic_order": "antiferromagnetic"}, "notes_on_the_results": {"notes": ["In the calculated order, spins are opposed in all of the Ti–Ti pairs at 3.91 Å. The real crystal's pattern can be another.", "It isn't an altermagnet, since a translation takes one spin's atoms to the other's, which makes the two spins' bands the same at every k-point. Of the orders that were searched, the best altermagnet lies 31 meV per Ti higher. That compares the best order of each sort on the structure and k-points of the search's rougher runs, and so leaves out what each gains by relaxing.", "The remaining notes are on the crystal's structure and ground state.", "Without a U, the gap in r²SCAN of a compound with moments on an open d shell can be several times too narrow."]}}